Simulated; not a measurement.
{"formula": "RbAgSe4", "space_group": "P2_12_12_1", "property": "point defect", "of": {"defect": "As on Se's site", "site": ["Se", "4a", 0.135, 0.3626, 0.8168]}, "method": {"name": "HSE06 supercell at one k-point, with the atoms held where r²SCAN+rVV10 left them after a search in PBEsol, and corrected for its size", "program": "VASP 6.6.1, with our DFT code for the band gap and the permittivities, and pydefect 0.10.1 for the correction"}, "notes": ["Only the nearest neighbours are listed, so longer bonds may be left out.", "The remaining notes are on the crystal's structure and ground state.", "r²SCAN+rVV10 puts Cu's and Ag's filled d levels too high, so such a compound's gap is typically 0.6 to 1.1 eV too narrow, and can close."], "caution": "Some of these results are doubtful; see the notes after them.", "structure": {"cell": {"a": 5.765, "b": 8.852, "c": 13.274}, "sites": [["Rb", "4a", 0.1654, 0.055, 0.3388], ["Ag", "4a", 0.0353, 0.1349, 0.0661], ["Se", "4a", 0.0873, 0.5799, 0.9227], ["Se", "4a", 0.1301, 0.6825, 0.6153], ["Se", "4a", 0.135, 0.3626, 0.8168], ["Se", "4a", 0.1917, 0.8617, 0.1034]], "relaxed_in": "r²SCAN+rVV10", "starting_structure": "a measured one from the Crystallography Open Database"}, "values": {"host_band_gap_eV": 1.95, "stable_charges": [1, 0, -1], "transition_levels": [{"charges": "+1/0", "above_valence_band_eV": 0.44, "below_conduction_band_eV": 1.51}, {"charges": "0/-1", "above_valence_band_eV": 1.09, "below_conduction_band_eV": 0.85}]}, "ground_state": {"method": "r²SCAN+rVV10", "program": "our DFT code", "energy_above_hull_meV_per_atom": 0, "magnetic_order": "none"}, "notes_on_the_results": {"notes": ["Charges from +1 to −1 were calculated, in a supercell of 48 atoms whose images lie 10.6 Å apart. There, at one mean-value k-point, away from Γ, VASP relaxed eleven defect structures with PBEsol, and then, with r²SCAN+rVV10, the best at each charge that the defect held. A relaxation stops, often at its first step in the second functional, once it is predicted to gain under 4 meV more in the first or 8 meV in the second, and that gain is counted. One that runs out of steps may have up to 50 meV left. The size correction (after Kumagai and Oba) uses a static permittivity of 8.6 to 9.8 by axis. Of three sites it is on the one that is lowest at a charge of −1, by 0.50 and 0.73 eV in PBEsol. Its other charges were started only there, and on another site its levels may differ. Of the four sites that Se has, only three were calculated.", "VASP then ran HSE06 on three of the defect's structures and on the perfect cell, with the atoms held. Those are the states that were stable in r²SCAN or might become so, and the hybrid hasn't tested any other charge. The valence-band top is the perfect cell's highest level, moved by r²SCAN's step from its k-point to the true top, and the gap of 1.9 eV is HSE06's by our DFT code.", "As the Fermi level rises through the gap, the defect's charge goes from +1 to 0, then −1. (+1/0) lies 0.44 eV above the valence-band top and 1.51 eV below the conduction-band bottom. (0/−1) lies 1.09 eV above the valence-band top and 0.85 eV below the conduction-band bottom.", "Counting from the valence-band top, the study from r²SCAN+rVV10's energies, in the same gap, has (+1/0) at 0.45 eV; (0/−1) at 1.02 eV.", "At a charge of −1, it has 2 Se at 2.39 to 2.44 Å and 1 Ag at 2.61 Å, where Se had 2 Se at 2.39 Å and 1 Ag at 2.78 Å. At a charge of 0, with one unpaired electron and 47% of the atoms' spin on one As, it has 2 Se at 2.36 to 2.41 Å and 1 Ag at 2.65 Å, where Se had 2 Se at 2.39 Å and 1 Ag at 2.78 Å. At a charge of +1, it has 2 Se at 2.31 to 2.39 Å and 1 Ag at 2.64 Å, where Se had 2 Se at 2.39 Å and 1 Ag at 2.78 Å, and lies 0.6 Å off the site."], "on_the_method": {"known_error": "Only two deep acceptors' levels were checked, which were 0.06 and 0.13 eV deeper than measured."}}, "run_times": {"this_property": ["Our DFT code, r²SCAN single point (24 atoms, 16 k-points): 30 s on 4 vCPUs (AMD EPYC).", "Our DFT code, r²SCAN single point (24 atoms, 60 k-points): 22 s on 16 vCPUs (AMD EPYC).", "Our DFT code, r²SCAN single point with band energies, 2 runs (24 atoms, 16 k-points): 21 s (bands at 21 k-points) and 38 s (bands at 43 k-points) on 16 vCPUs (AMD EPYC).", "Our DFT code, r²SCAN single point with band energies, 2 runs (24 atoms): 36 s (16 k-points, bands at 6 k-points) and 49 s (32 k-points, bands at 4 k-points) on 4 vCPUs (AMD EPYC).", "Our DFT code, HSE06 single point with band energies (24 atoms, 16 k-points, bands at 3 k-points): 4.8 min on 32 vCPUs (AMD EPYC).", "Our DFT code, r²SCAN DFPT Γ-point phonons, permittivity and Born charges with their ground state (24 atoms, 36 k-points, further k-points of its own for the field's response): 6.9 min on 16 vCPUs (AMD EPYC).", "pydefect, finite-size charge corrections, 12 runs: 2 s each on 4 vCPUs, summing to 24 s.", "Its runs, timed or not, include those on the perfect crystal, and the semilocal search for the defect's structures."]}}